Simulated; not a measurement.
{"formula": "YCu2Zn2", "space_group": "P4/nmm", "property": "plasma frequency and Fermi velocity", "method": {"name": "r²SCAN", "program": "The DFT code and BoltzTraP2 26.3.1", "known_error": "In our tests on 28 metals, its plasma frequencies missed the measured ones by 13% in the median and were mostly too high, most of all in the magnets Fe and FeSn, at 1.7 and 2.6 times the measured."}, "notes": ["BoltzTraP2 interpolated the bands from 1956 irreducible k-points. The sums over the Fermi surface are at 300 K, without spin–orbit coupling. The plasma frequency is Drude's, unscreened. All electrons are taken to have one mean free path λ, which isn't calculated. Correlations that make electrons heavier are left out."], "structure": {"origin_choice": 2, "cell": {"a": 3.933, "c": 10.746}, "sites": [["Y", "2c", 0.25, 0.25, 0.2524], ["Cu", "2a", 0.75, 0.25, 0], ["Cu", "2c", 0.25, 0.25, 0.6413], ["Zn", "2b", 0.75, 0.25, 0.5], ["Zn", "2c", 0.25, 0.25, 0.866]], "relaxed_in": "r²SCAN", "starting_structure": "a calculated one from the Alexandria database"}, "values": {"plasma_frequency_eV": 6.02, "rms_fermi_velocity_1e5_m_per_s": 6.97, "resistivity_times_mean_free_path_1e-16_ohm_m2": 9.78, "lowest_plasma_frequency_eV": 4.87, "highest_plasma_frequency_eV": 6.52, "resistivity_times_mean_free_path_along_best_axis_1e-16_ohm_m2": 8.31, "resistivity_times_mean_free_path_along_worst_axis_1e-16_ohm_m2": 15.1}, "ground_state": {"method": "r²SCAN", "program": "dft", "energy_above_hull_meV_per_atom": 67, "magnetic_order": "none"}, "notes_on_the_results": {"notes": ["The plasma frequency is 6.52 eV in the ab plane and 4.87 along c, with a root mean square of 6.02. On their own k-mesh, these sums have 0.47 states per eV and atom at the Fermi level.", "The resistivity times λ is 8.31 × 10⁻¹⁶ Ω m² in the ab plane and 15.1 along c, with a harmonic mean of 9.78."]}, "run_times": {"this_property": ["r²SCAN single point with band energies (10 atoms, 256 k-points, bands at 56 k-points): 22 s on 4 vCPUs (Intel Xeon).", "r²SCAN single point with band energies, 9 runs (10 atoms, 256 k-points): from 8 s (bands at 315 k-points) to 27 s (bands at 978 k-points) on 16 vCPUs (Intel Xeon), summing to 2.9 min.", "BoltzTraP2, band interpolation and Boltzmann transport, 5 runs (10 atoms, 10 bands): from 6 s (56 irreducible k-points) to 38 s (1,956 irreducible k-points) on 4 vCPUs (AMD EPYC), summing to 86 s.", "Together these used 53 vCPU-minutes."]}}